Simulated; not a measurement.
{"formula": "GdZn", "space_group": "Pm-3m", "property": "Bader charges", "method": {"name": "r²SCAN, with Bader's analysis of the density", "program": "our DFT code", "known_error": "In our tests on over 100 crystals, our DFT code's and VASP's mean charges of an element differed by 0.01 e in the median, and by about 0.3 e at most, in perchlorates, where our DFT code's match a calculation with all the electrons."}, "notes": ["A Bader charge is not an oxidation state: in a salt it's usually smaller, and in an alloy it also counts how the atoms share the space.", "Our own script averages the atoms' charges, and gives any maximum of the density on a bond between two like atoms of a non-metal or metalloid to those atoms.", "Electrons between the atoms, as in an electride, count as an atom's unless the density has a maximum there.", "The remaining notes are on the crystal's structure and ground state.", "r²SCAN can choose the wrong magnetic order in a metal."], "structure": {"cell": {"a": 3.584}, "sites": [["Gd", "1a", 0, 0, 0], ["Zn", "1b", 0.5, 0.5, 0.5]], "relaxed_in": "r²SCAN", "starting_structure": "a measured one from the Crystallography Open Database"}, "values": {"mean_charges_e": {"Gd": 1.19, "Zn": -1.19}, "mean_basin_volumes_Å3": {"Gd": 20.6, "Zn": 25.4}}, "ground_state": {"method": "r²SCAN", "program": "our DFT code", "energy_above_hull_meV_per_atom": 0, "magnetic_order": "ferromagnetic"}, "run_times": {"this_property": ["Our DFT code, r²SCAN single point with Bader charges (2 atoms, 6,912 k-points, spin-polarised): 22 s on 4 vCPUs (AMD EPYC)."]}}